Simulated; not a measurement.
{"formula": "Cu2MgO3", "space_group": "Pmmn", "property": "vacancy", "of": {"defect": "Mg vacancy", "charge": 0}, "method": {"name": "r²SCAN supercell, relaxed in a fixed cell", "program": "dft", "known_error": "In 25 pure metals the vacancy's energy was 0.3 eV from the measured one on average and up to 1.1 eV off, and five vacancies other than O's in compounds with a gap were 0.2 to 1.1 eV too low; no alloy or metallic compound was checked, and of magnetic compounds only two oxides, whose O vacancies were 0.3 and 0.9 eV too high."}, "notes": ["Those differ slightly, which adds to the error of any difference between the runs, and can by itself fail a check.", "It is in an antiferromagnetic supercell of 96 atoms that repeats every 10.2 Å.", "In the compound the chemical potential of Mg is at most its element's, and wherever it is lower, the vacancy costs less by as much.", "Only the neutral defect was calculated, though in a crystal with a gap a charged one may cost less.", "The remaining notes are on the crystal's structure and ground state.", "r²SCAN can choose the wrong magnetic order, or give one to a crystal that really has none."], "caution": "Some of these results are doubtful; see the notes after them.", "values": {"formation_energy_with_its_atom_put_in_its_element_eV": 6.88, "the_same_with_no_atom_moved_eV": 8.14, "element_as": "hcp Mg (space group P6_3/mmc)", "change_of_net_moment_muB": 0.0}, "structure": {"origin_choice": 2, "cell": {"a": 4.001, "b": 9.383, "c": 3.184}, "sites": [["Cu", "4e", 0.25, 0.5868, 0.1646], ["Mg", "2a", 0.25, 0.25, 0.3815], ["O", "2b", 0.25, 0.75, 0.5233], ["O", "4e", 0.25, 0.097, 0.8897]], "relaxed_in": "r²SCAN", "starting_structure": "a measured one from the Crystallography Open Database"}, "ground_state": {"method": "r²SCAN", "program": "dft", "energy_above_hull_meV_per_atom": 35, "magnetic_order": "antiferromagnetic"}, "notes_on_the_results": {"notes": ["Relaxing moves the nearest atoms: 6 O by 0.01 to 0.43 Å outwards. The distances that shorten by 0.4 Å or more, to under 3.6 Å, are 2 Cu–O from 2.88 to 2.37 Å.", "The crystal's gap in r²SCAN is 1.33 eV, and the vacancy leaves 4.0 empty states in it, about 0.5 eV above the valence band. Further empty levels lie down to about 0.1 eV under the conduction band.", "Many real oxides, nitrides and halides trap a hole on one or two anions beside a cation's vacancy, and a functional without exact exchange tends to spread it. So such a vacancy's empty levels may lie much deeper in the gap, and nothing here shows that it is a shallow acceptor.", "A learned potential (PET-OMat) gave DFT its first guess, and found no other low minimum by pushing the atoms around this vacancy. From the undistorted crystal, DFT reached the same energy. Four further starting structures for DFT had a new bond between two of the vacancy's anions. Those gave no clearly lower form. Also relaxed: the same site from a starting structure with bonded anions, 0.02 eV higher (its largest move is O's 0.43 Å and its shortest new contact is Cu–O at 2.37 Å); the same site from a starting structure with bonded anions, 0.05 eV higher (its largest move is O's 0.43 Å and its shortest new contact is Cu–O at 2.37 Å).", "The remaining notes are on the crystal's structure and ground state.", "Without a U, the gap in r²SCAN of a compound with moments on an open d shell can be several times too narrow."]}, "run_times": {"this_property": ["The learned potential PET-OMat, relaxations of a supercell with a vacancy (95 atoms, 1 defect position): 46 s on 16 vCPUs (AMD EPYC).", "r²SCAN relaxation in a fixed cell, 6 runs (9 k-points, spin-polarised): from 1.9 min (96 atoms, 5 steps) to 5.5 min (95 atoms, 12 steps) on 16 vCPUs (AMD EPYC), summing to 24 min.", "r²SCAN single point, 9 runs (spin-polarised): from 13 s (24 atoms, 72 k-points) to 3.0 min (95 atoms, 18 k-points) on 16 vCPUs (AMD EPYC), summing to 18 min.", "r²SCAN single point (24 atoms, 36 k-points, spin-polarised): 15 s on 4 vCPUs (AMD EPYC).", "r²SCAN relaxation in a fixed cell (95 atoms, 9 k-points, spin-polarised, 11 steps): 62 min on 16 vCPUs (AMD EPYC).", "Together these used 28 vCPU-hours.", "Its runs, timed or not, include those on the perfect crystal, but not any shared ones behind its element's energy."]}}